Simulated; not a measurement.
{"formula": "CaIrZnAl", "space_group": "C2/m", "property": "Mössbauer parameters", "of": {"nucleus": "193Ir"}, "method": {"name": "r²SCAN", "program": "dft", "known_error": "These runs use's own PAW data, which differ from the ground state's."}, "notes": ["Spin–orbit coupling is left out, which can move the gradients at and beside Ir. In our tests it moved some heavy elements' by next to nothing, and Bi's in Bi₂Se₃ by over half."], "values": {"sites": {"Ir": {"isomer_shift_mm_per_s": 1.3, "quadrupole_splitting_mm_per_s": -0.73, "Vzz_1e21_V_per_m2": -4.76, "asymmetry": 0.03, "Vzz_axis": "at 62° to its shortest bond (to Al)"}}}, "structure": {"cell": {"a": 10.578, "b": 4.073, "c": 7.284, "beta": 90.26}, "sites": [["Ca", "4i", 0.0562, 0, 0.247], ["Ir", "4i", 0.2221, 0, 0.7422], ["Zn", "4i", 0.3346, 0, 0.0559], ["Al", "4i", 0.3318, 0, 0.4382]], "relaxed_in": "r²SCAN", "starting_structure": "a calculated one from the Open Quantum Materials Database"}, "ground_state": {"method": "r²SCAN", "program": "dft", "energy_above_hull_meV_per_atom": 72, "magnetic_order": "none"}, "notes_on_the_results": {"notes": ["The parameters are for atoms at rest. Velocities are for the γ ray of 73 keV. The splitting has the sign of eQVzz, for the ground level's tabulated quadrupole moment Q of +751 mb (Stone, IAEA, INDC(NDS)-0833, 2021).", "By Löwdin's projections in the DFT code, Ir's d orbitals hold 8.44 electrons, and dxy + dx²−y² − (dxz + dyz)/2 − dz² is +0.04, with z along the axis of Vzz. These counts move charge from anions to cations, so they compare only between sites with like neighbours, and to about 0.03 electron. A positive imbalance makes Vzz more positive, but uneven p orbitals, which aren't counted, often outweigh it.", "The isomer shift is against Ir metal, from the density at the nucleus by a straight line that is fitted to the measured shifts of 7 sites. So few sites make the known error itself unsure, and five of them are complex ions, which we calculated in salts of our own choice."]}, "run_times": {"this_property": ["r²SCAN single point with electric field gradients (8 atoms, 2,560 k-points): 58 s on 16 vCPUs (Intel Xeon).", "r²SCAN single point with electric field gradients on a coarser k-mesh as a check (8 atoms, 1,296 k-points): 82 s on 4 vCPUs (Intel Xeon).", "r²SCAN single point (8 atoms, 540 k-points): 9 s on 16 vCPUs (AMD EPYC).", "Together these used 23 vCPU-minutes."]}}